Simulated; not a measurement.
{"formula": "PbTe3", "space_group": "P4/nmm", "property": "surface energy and work function", "of": {"face": "(0 0 1)", "termination": "2 Te, with Pb at 3.22 Å beneath it as cut"}, "method": {"name": "r²SCAN+rVV10 on a slab", "program": "dft", "known_error": "In our r²SCAN tests, work functions were 0.2 eV too low on average and up to 0.7 (37 faces of 16 crystals), and five elements' mean surface energies within 21% of measurement; compounds' are untested."}, "notes": ["The surface stress is rough: in our test on one face of a metal, it went from 0.8 to 1.9 N/m with the mesh and the thickness.", "The cut breaks 9.9 Te–Te (3.30 Å) bonds per nm², for the two new faces together.", "The slab is bare and stoichiometric. A learned potential (PET-OMat) chose its cut and starting positions, from which r²SCAN+rVV10 relaxed it. A reconstruction may have been missed, and no other thickness was tried.", "The values leave out spin–orbit coupling."], "caution": "Some of these results are doubtful; see the notes after them.", "values": {"surface_energy_J_per_m2": 0.27, "work_function_eV": 5.01, "tensile_surface_stress_averaged_over_directions_N_per_m": 0.4, "outer_atoms_move_out_from_slab_middle_A": {"Te": -0.06}}, "structure": {"origin_choice": 2, "cell": {"a": 4.495, "c": 13.013}, "sites": [["Pb", "2c", 0.25, 0.25, 0.1258], ["Te", "2c", 0.25, 0.25, 0.3747], ["Te", "2c", 0.25, 0.25, 0.6282], ["Te", "2c", 0.25, 0.25, 0.885]], "relaxed_in": "r²SCAN+rVV10", "starting_structure": "a calculated one from the Alexandria database", "slab": {"atoms": 8, "thickness_A": 13.0, "surface_cell": {"a": 4.49, "b": 4.49, "gamma": 90.0}}}, "ground_state": {"method": "r²SCAN+rVV10", "program": "dft", "energy_above_hull_meV_per_atom": 90, "magnetic_order": "none"}, "notes_on_the_results": {"notes": ["The atoms of so soft a crystal can stay where the learned potential left them, with forces under the limit, so the outer atoms' moves are unsure.", "The remaining notes are on the crystal's structure and ground state.", "The crystal's relaxation began in space group P2_1/m with 8 atoms in the primitive cell, and ended within 0.03 Å of the higher symmetry of space group P4/nmm.", "Another structure of this formula, one from Alexandria in space group P4/mmm, lies 27 meV per atom below the crystal."]}, "run_times": {"this_property": ["The learned potential PET-OMat, first guess at the structure, which DFT may not use (8 atoms): 10 s on 4 vCPUs (AMD EPYC).", "The learned potential PET-OMat, screening and relaxations of candidate slabs, 3 runs (at most 112 atoms): from 28 s (1 face) to 4.2 min (14 faces) on 16 vCPUs, summing to 5.2 min.", "r²SCAN+rVV10 relaxation in a fixed cell, 3 runs (cell with vacuum): from 15 s (8 atoms, 81 k-points, 6 steps) to 72 s (24 atoms, 27 k-points, 7 steps) on 16 vCPUs, summing to 2.3 min.", "r²SCAN+rVV10 single point, 6 runs: from 26 s (8 atoms, 945 k-points) to 70 s (32 atoms, 45 k-points, cell with vacuum) on 16 vCPUs, summing to 3.8 min.", "Together these used 3.1 vCPU-hours.", "These runs were for 3 cuts of its faces together."]}}